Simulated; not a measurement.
{"formula": "C12H7Cl2NO6", "space_group": "Pc", "property": "effective masses", "method": {"name": "r²SCAN+rVV10 without spin–orbit coupling or phonons, as the bare bands' conductivity masses, averaged over each edge's carriers at 300 K", "program": "The DFT code and BoltzTraP2 26.3.1", "known_error": "We have no test on crystals of molecules or on bands as narrow as its electrons', whose masses depend strongly on the functional, and whose real carriers often hop as small polarons."}, "notes": ["A carrier's mass is the harmonic mean over directions.", "The distance to the next band is the least at one k-point, among the states within 0.1 eV of the edge.", "A density-of-states mass gives the effective density of states at 300 K, and can lie under the conductivity mass where a band isn't parabolic.", "Values are capped at 50 mₑ. A heavier mass is only rough, and the interpolation's noise can make it far too light."], "caution": "Some of these results are doubtful; see the notes after them.", "structure": {"cell": {"a": 9.436, "b": 6.023, "c": 11.515, "beta": 111.97}, "sites": [["C", "2a", 0, 0.012, 0], ["C", "2a", 0.0347, 0.2098, 0.9372], ["C", "2a", 0.085, 0.4163, 0.3213], ["C", "2a", 0.1502, 0.3572, 1.0037], ["C", "2a", 0.1756, 0.4538, 0.4452], ["C", "2a", 0.434, 0.1219, 0.893], ["C", "2a", 0.436, 0.324, 0.8169], ["C", "2a", 0.5528, 0.0729, 1.0001], ["C", "2a", 0.5683, 0.4593, 0.8559], ["C", "2a", 0.6889, 0.2097, 0.0409], ["C", "2a", 0.6919, 0.4194, 0.9655], ["C", "2a", 0.9492, 0.2525, 0.8121], ["H", "2a", 0.0941, 0.2723, 0.2684], ["H", "2a", 0.2195, 0.3265, 0.1012], ["H", "2a", 0.2448, 0.0695, 0.7649], ["H", "2a", 0.2634, 0.3359, 0.4956], ["H", "2a", 0.8538, 0.2338, 0.4623], ["H", "2a", 0.8609, 0.1422, 0.753], ["H", "2a", 0.9108, 0.4672, 0.6643], ["O", "2a", 0.0737, 0.0367, 0.6087], ["O", "2a", 0.3087, -0.0022, 0.3463], ["O", "2a", 0.3178, 0.3574, 0.7248], ["O", "2a", 0.8033, 0.1663, 0.1323], ["O", "2a", 0.8102, 0.4606, 0.5116], ["O", "2a", 0.8808, 0.097, 0.4241], ["N", "2a", 0.9765, 0.4367, 0.7591], ["Cl", "2a", 0.5499, 0.1556, 0.589], ["Cl", "2a", 0.5652, 0.3118, 0.2653]], "relaxed_in": "r²SCAN+rVV10", "starting_structure": "a measured one from the Crystallography Open Database"}, "values": {"electron_mass_mₑ": "over 50", "electron_masses_by_direction_mₑ": {"at 2° from [10−1]": "over 50", "at 14° from [101]": "over 50", "along b": "over 50"}, "electron_density_of_states_mass_mₑ": 28, "effective_density_of_conduction_states_at_300_K_per_cm3": 3.7e+21, "conduction_bottom_at": "Γ", "distance_to_the_next_conduction_band_eV": 0.0, "hole_mass_mₑ": 2.7, "hole_masses_by_direction_mₑ": {"along b": 1.5, "along c": 2.2, "normal to the bc plane": "over 50"}, "hole_density_of_states_mass_mₑ": 4.0, "effective_density_of_valence_states_at_300_K_per_cm3": 2e+20, "valence_top_at": "Γ", "distance_to_the_next_valence_band_eV": 0.07}, "ground_state": {"method": "r²SCAN+rVV10", "program": "dft", "energy_above_hull_meV_per_atom": 274, "magnetic_order": "none"}, "notes_on_the_results": {"notes": ["Electrons, whose edge lies at Γ: 81 mₑ at 2° from [10−1], 130 at 14° from [101] and 150 along b, with a harmonic mean of 110. Their density-of-states mass, with all bands and valleys, is 27.8 mₑ. At the edge's own wavevector, the next band lies 0.05 eV higher. Among the states within 0.1 eV of the edge, that vertical distance falls to zero.", "Holes, whose edge lies at Γ: 1.49 mₑ along b, 2.25 along c and 1500 normal to the bc plane, with a harmonic mean of 2.69. Their density-of-states mass, with all bands and valleys, is 3.99 mₑ. At the edge's own wavevector, the next band lies 0.27 eV lower. Among the states within 0.1 eV of the edge, that vertical distance falls to about 0.07 eV.", "A check of the slopes at some points suggests that the interpolation makes the electrons about 11% too heavy.", "The remaining notes are on the crystal's structure and ground state.", "The crystal's relaxation moved far from the starting structure.", "Its volume ends 8% smaller and its cell's a ends 12% shorter than in the measured structure from which it began. The calculation leaves out thermal and zero-point expansion.", "In our tests on crystals of molecules, so narrow a gap in r²SCAN+rVV10 was typically 25 to 40% narrower than HSE06's, which may itself be too narrow."]}, "run_times": {"this_property": ["r²SCAN+rVV10 single point with band energies, 6 runs (56 atoms, 16 k-points): from 14 s (bands at 1 k-point) to 4.7 min (bands at 320 k-points) on 16 vCPUs (Intel Xeon), summing to 12 min.", "BoltzTraP2, band interpolation and Boltzmann transport (56 atoms, 4 bands, 208 irreducible k-points): 3 s on 4 vCPUs (AMD EPYC).", "Together these used 3.3 vCPU-hours."]}}